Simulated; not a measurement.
{"film": "amorphous Ga–Zn oxide (Ga:Zn = 1:1)", "defect": "an oxygen vacancy", "method": "Plane-wave PAW DFT in VASP 6.6.1, with the potentials In_d, Ga_d_GW, Zn, O and H, at 450 eV, in a periodic amorphous cell of about 72 metal atoms, made self-consistent at the one k-point (¼, ¼, ¼). Each run begins with a rough one in PBEsol, which in a charged cell gives a BRMIX warning, as it starts from neutral atoms. Every run is a single point at a structure that r²SCAN relaxed in our DFT code, in a cell that a learned potential had quenched. A defect's structure is a minimum from a search about one site. It needn't be the lowest there, nor its charge the stable one. The cell has one defect for about 100 O, and a uniform background cancels any charge. Its O are matched to the perfect film's by the least movement, which also names any vacant site, and a distance from the defect is from the nearest of that site and its H. r²SCAN and LAK are meta-GGAs, and HSE06 is a screened hybrid. A quadrupole coupling, as NMR sees it, is C_Q = eQV_zz/h, where V_zz is the largest principal value in size of the electric field gradient at the nucleus, with the atoms at rest and no spin. η is that tensor's asymmetry, from 0 to 1, and near 1 the sign of C_Q means little. Q is 2.85783 for ²H, −25.58 for ¹⁷O, 772 for ¹¹⁵In, 107 for ⁷¹Ga and 122 for ⁶⁷Zn, in mb (Pyykkö, Mol. Phys. 116, 1328, 2018), the last good to 8%. The cores are frozen, so their polarisation is left out. The atoms described are any H, any hydroxyl's O, the nearest metal to any H on metal and, where electrons are trapped, the nearby metal or pair of metals whose spheres gain most s electrons in r²SCAN. Beside an H, those must also match the metals that hold the electrons in our DFT code. If that leaves no O or no metal, the most changed one is added, which is that within 4 Å whose 1s level the defect moves most, up or down. In, Ga and Zn count as bonded to O within 2.65, 2.35 and 2.5 Å, and to H within 2.45, 2.2 and 2.25, and H to O within 1.3.", "film's_making": "The film is modelled by 8 cubic, periodic and stoichiometric cells of 162 atoms, with no surface and no hydrogen of their own. A learned potential cooled each from a melt, at 10 K/ps from 1,900 to 700 K, at no pressure. r²SCAN relaxed the cells to zero pressure, though a cube keeps a shear stress of about 1 GPa, and aged them: it put a vacancy (neutral, and +2) or a proton at each O, or a hydride beside each metal atom, relaxed, undid that and relaxed again, and kept any form that was over 0.04 eV lower with no O–O or metal–metal bond. A wider search can still find lower ones. A sputtered or ALD film isn't made so, and its structure may differ.", "known_errors": "Against PySCF's r²SCAN with all electrons in 11 small molecules, the gradients at In, Ga and Zn were on average 10 to 12% too small with the usual potentials, and 2 to 4% with semicore ones, which free the next s and p shells. With either they were about 4% too small at O, and 3% too large at H. In four cells of amorphous InGaZnO₄, semicore potentials raised In's by 10%, Ga's by 9% and Zn's by 4%. No value here is corrected for that. In five defects' cells with the usual potentials, a cutoff of 600 eV or four k-points moved an element's in r²SCAN by under 1% on average. No larger cell was tried, and no second code has repeated a film.", "lab_check": "Against seven measured couplings of Zn, Ga and O in crystalline oxides and hydroxides, r²SCAN's median miss was 20%, which misses our bar of 15%, LAK's 20% and HSE06's 18%. r²SCAN's were 20 to 26% too small at three Ga, 43% at the one Zn, and up to 17% too large at three O. With semicore potentials, which we tried afterwards, its median miss was 18%. We found none at In or H, or in a film.", "series": "Quadrupole couplings: oxygen vacancies in amorphous Ga–Zn oxide (Ga:Zn = 1:1)", "cell": {"name": "cell 5, site 101", "atoms_with_no_defect": "Ga36 Zn36 O90", "side_Å": 12.7, "film's_density_g/cm³": 5.17}, "charge": "+2", "metals_about_the_vacant_site_in_the_perfect_film": "Ga2Zn", "atoms_within_4_Å_of_the_defect_or_described_below,_by_their_numbers_in_this_cell,_xyz_in_Å": "the vacant site: 0.00 0.00 0.00; O 81: -1.42 -0.65 -2.09; O 119: -2.80 0.57 0.17; Zn 70: 0.51 -2.78 -0.94; Ga 35: -2.37 0.88 -1.57; Ga 23: 0.18 -0.49 -2.96; Ga 26: 0.12 1.85 2.42; O 135: 1.85 1.61 1.92; O 93: 1.03 1.17 -2.72; O 114: -0.99 0.54 3.03; O 156: -1.13 2.81 1.48; O 131: 1.22 -1.92 -2.55; O 96: 1.02 3.31 -0.40; O 120: 1.72 -3.13 0.47; O 149: -1.72 2.59 -1.88; Ga 18: -2.82 1.96 1.34; Zn 63: 0.32 3.02 -2.14; O 129: -1.26 -3.53 -0.35; Zn 43: 2.67 2.65 0.39; Zn 71: 3.01 0.82 -2.38; O 75: -0.25 -2.54 3.06", "about_this_form": ["The film doesn't go back once this defect is undone, so its changes include a lasting rearrangement."], "nuclei": [{"nucleus": "¹⁷O of atom 93", "is": "the most changed O within 4 Å", "neighbours_(and_how_many_O_each_metal_has)": "Ga at 1.88 Å (4 O), Zn at 2.01 Å (4 O), Zn at 2.04 Å (4 O), Zn at 2.07 Å (4 O)", "from_the_defect_Å": 3.14, "in_the_perfect_film": "Zn at 1.90 Å (5 O), Zn at 1.94 Å (4 O), Zn at 1.95 Å (4 O)", "moved_from_there_Å": 0.21, "in_the_perfect_film_in_r²SCAN": {"C_Q_MHz": 2.61, "η": 0.66}, "C_Q_MHz": {"r²SCAN": 2.85, "LAK": 2.66, "HSE06": 2.94}, "η": {"r²SCAN": 0.85, "LAK": 0.88, "HSE06": 0.85}}, {"nucleus": "⁶⁷Zn of atom 71", "is": "the most changed metal within 4 Å", "neighbours": "O at 1.96, 1.97, 2.04 and 2.05 Å; nearest metal Zn at 2.65 Å", "from_the_defect_Å": 3.93, "in_the_perfect_film": "O at 1.94, 1.98, 2.03 and 2.06 Å; nearest metal Zn at 2.77 Å", "moved_from_there_Å": 0.16, "in_the_perfect_film_in_r²SCAN": {"C_Q_MHz": -18.3, "η": 0.98}, "C_Q_MHz": {"r²SCAN": -17.0, "LAK": -17.2, "HSE06": -17.8}, "η": {"r²SCAN": 0.75, "LAK": 0.77, "HSE06": 0.74}}], "other_atoms_within_4_Å": {"columns": "the atom (and its neighbours), its distance from the defect in Å, C_Q in MHz in the perfect film in r²SCAN, the same here in r²SCAN, LAK and HSE06, and η here in r²SCAN", "rows": ["O 81 (Ga3) 2.60 5.40 4.07 3.76 4.26 0.33", "O 119 (Ga2Zn) 2.87 5.32 3.97 3.66 4.08 0.84", "Zn 70 (3 O) 2.98 49.3 44.0 45.1 44.5 0.21", "Ga 35 (4 O) 2.98 12.5 15.9 15.9 16.6 0.38", "Ga 23 (4 O) 3.00 -19.7 -11.7 -11.7 -12.3 0.85", "Ga 26 (4 O) 3.05 14.4 24.6 24.7 25.7 0.90", "O 135 (Ga2Zn) 3.11 5.46 5.05 4.67 5.22 0.18", "O 114 (Ga2Zn) 3.23 5.23 5.21 4.89 5.35 0.76", "O 156 (Ga3) 3.37 4.73 5.65 5.20 5.89 0.41", "O 131 (Ga2Zn) 3.42 5.69 6.57 6.18 6.75 0.38", "O 96 (GaZn2) 3.49 4.89 5.57 5.11 5.76 0.40", "O 120 (GaZn2) 3.60 -4.94 -5.27 -5.03 -5.40 0.59", "O 149 (GaZn3) 3.63 -3.51 -3.58 -3.45 -3.72 0.64", "Ga 18 (4 O) 3.68 -18.7 -16.4 -16.4 -16.9 0.28", "Zn 63 (4 O) 3.71 29.4 17.5 17.7 17.9 0.70", "O 129 (GaZn3, was GaZn2) 3.77 -4.35 -3.56 -3.38 -3.69 0.32", "Zn 43 (4 O) 3.78 14.1 13.7 13.9 13.9 0.15", "O 75 (GaZn2) 3.98 3.96 4.58 4.22 4.73 0.01"]}, "run_times": ["r²SCAN ground state, with core levels and field gradients, in VASP, 2 runs (161 to 162 atoms): 437 to 818 s each on 16 vCPUs (AMD EPYC, Intel Xeon).", "LAK ground state, with core levels and field gradients, in VASP (161 atoms): 702 s on 16 vCPUs (AMD EPYC).", "HSE06 ground state, with core levels and field gradients, in VASP (161 atoms): 2,910 s on 16 vCPUs (AMD EPYC)."]}